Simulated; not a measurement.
{"formula": "Ti2Nb4Mo3", "space_group": "P-3m1", "property": "Bader charges", "method": {"name": "r²SCAN, with Bader's analysis of the density", "program": "our DFT code", "known_error": "In our tests on over 100 crystals, our DFT code's and VASP's mean charges of an element differed by 0.01 e in the median, and by about 0.3 e at most, in perchlorates, where our DFT code's match a calculation with all the electrons."}, "notes": ["Sites are numbered by element in the order of the structure's list, and are given only where an element's atoms differ by 0.05 e or more.", "A Bader charge is not an oxidation state: in a salt it's usually smaller, and in an alloy it also counts how the atoms share the space.", "Our own script averages the atoms' charges, and gives any maximum of the density on a bond between two like atoms of a non-metal or metalloid to those atoms.", "Electrons between the atoms, as in an electride, count as an atom's unless the density has a maximum there."], "structure": {"cell": {"a": 4.594, "c": 8.262}, "sites": [["Ti", "2d", "1/3", "2/3", 0.234], ["Nb", "2c", 0, 0, 0.334], ["Nb", "2d", "1/3", "2/3", 0.8911], ["Mo", "1a", 0, 0, 0], ["Mo", "2d", "1/3", "2/3", 0.5592]], "relaxed_in": "r²SCAN", "starting_structure": "a calculated one from the Alexandria database"}, "values": {"mean_charges_e": {"Ti": 0.98, "Nb": 0.15, "Mo": -0.85}, "charges_of_unlike_sites_e": {"Mo1": -1.09, "Mo2": -0.73}, "mean_basin_volumes_Å3": {"Ti": 11.2, "Nb": 17.2, "Mo": 19.9}}, "ground_state": {"method": "r²SCAN", "program": "our DFT code", "energy_above_hull_meV_per_atom": 54, "magnetic_order": "none"}, "run_times": {"this_property": ["Our DFT code, r²SCAN single point with Bader charges (9 atoms, 726 k-points): 33 s on 4 vCPUs (AMD EPYC)."]}}